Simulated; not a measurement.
{"formula": "BaAu2GeSeS3", "space_group": "P1", "property": "electronic permittivity and Born charges", "method": {"name": "HSE06 perturbation theory, with the ions held, on the structure from r²SCAN+rVV10", "program": "dft", "known_error": "In our tests of HSE06 on 19 crystals without moments, the electronic permittivity was typically 2% from the measured one, and at worst 35% too low."}, "notes": ["The indices and the reflectance, at normal incidence, hold well below the gap and above the vibrations, and the polarisability is by Clausius and Mossotti's relation. A single permittivity is a mean over directions, and the single index and the reflectance follow from the mean electronic permittivity. The principal indices are listed lowest first, and the birefringence is their spread.", "Tensors have x along a and y in the plane of a and b, and a Born tensor is that of the atom at its site's listed position, with a row for each direction of the field. An element's sites are numbered in the structure's order.", "The structure's stability wasn't tested in HSE06.", "The values leave out spin–orbit coupling."], "caution": "Some of these results are doubtful; see the notes after them.", "values": {"electronic_permittivity": 6.07, "refractive_index": 2.46, "principal_refractive_indices": [2.351, 2.432, 2.599], "birefringence": 0.248, "reflectance_below_the_gap": 0.178, "electronic_polarisability_Å3_per_formula_unit": 30.4, "electronic_permittivity_tensor": [[6.75, 0.04, 0.04], [0.04, 5.64, 0.18], [0.04, 0.18, 5.8]], "born_charges_e": [{"site": "Ba", "mean": 2.92, "tensor": [[2.28, -0.03, -0.01], [-0.04, 3.29, -0.18], [-0.04, -0.17, 3.18]]}, {"site": "Au1", "mean": 0.5, "tensor": [[0.71, -0.07, -0.02], [-0.12, 0.38, 0.28], [-0.1, 0.31, 0.4]]}, {"site": "Au2", "mean": 0.43, "tensor": [[0.67, 0.07, 0.14], [0.08, 0.33, 0.29], [0.19, 0.31, 0.28]]}, {"site": "Ge", "mean": 2.7, "tensor": [[3.43, -0.05, -0.03], [-0.08, 2.3, -0.47], [-0.09, -0.51, 2.37]]}, {"site": "Se", "mean": -1.45, "tensor": [[-1.56, 0.17, 0.42], [0.27, -1.33, 0.03], [0.03, 0.02, -1.46]]}, {"site": "S1", "mean": -1.7, "tensor": [[-1.82, -0.13, -0.51], [-0.21, -1.36, 0.04], [-0.08, 0.06, -1.92]]}, {"site": "S2", "mean": -1.67, "tensor": [[-1.88, 0.55, 0.19], [0.17, -1.75, 0], [0.25, -0.01, -1.39]]}, {"site": "S3", "mean": -1.72, "tensor": [[-1.84, -0.52, -0.17], [-0.08, -1.87, 0.01], [-0.17, -0.02, -1.46]]}]}, "structure": {"cell": {"a": 6.446, "b": 6.433, "c": 6.47, "alpha": 77.91, "beta": 59.81, "gamma": 61.16}, "sites": [["Ba", "1a", 0, 0, 0], ["Au", "1a", 0.4932, 0.3255, 0.6812], ["Au", "1a", 0.5015, 0.6955, 0.3339], ["Ge", "1a", 0.9923, 0.502, 0.512], ["Se", "1a", 0.3791, 0.4968, 0.1607], ["S", "1a", 0.0283, 0.5038, 0.8389], ["S", "1a", 0.6373, 0.8373, 0.5223], ["S", "1a", 0.9596, 0.1734, 0.5017]], "relaxed_in": "r²SCAN+rVV10", "starting_structure": "a calculated one from the Open Quantum Materials Database"}, "ground_state": {"method": "r²SCAN+rVV10", "program": "dft", "energy_above_hull_meV_per_atom": 32, "magnetic_order": "none"}, "notes_on_the_results": {"notes": ["Where the gap without exact exchange is narrow or closed, as it is here, HSE06's electronic permittivity can be far off.", "The remaining notes are on the crystal's structure and ground state.", "At its size, the gap in r²SCAN+rVV10 is typically 20 to 40% too narrow, by our tests, and can be under half the real one."]}, "run_times": {"this_property": ["HSE06 single point (8 atoms, 4×4×4 k-mesh): 24 s on 16 vCPUs (AMD EPYC).", "HSE06 DFPT permittivity and Born charges with their ground state (8 atoms, 4×4×4 k-mesh, further k-points of its own for the field's response): 1.8 min on 32 vCPUs (AMD EPYC).", "Together these used 63 vCPU-minutes."]}}